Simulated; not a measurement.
{"material": "PdBi₂ on β-Ga₂O₃(100)", "family": "contacts to zinc oxide and gallium oxide", "design": {"semiconductor": "beta-Ga2O3", "face": "(100)", "contact": "PdBi2"}, "name": "PdBi₂ on β-Ga₂O₃(100)", "semiconductor": "beta-Ga2O3", "semiconductor_face": "(100)", "contact": "PdBi2", "contact_structure": "relaxed from COD 9012855", "contact_space_group": "C2/m", "spin": "none, so any magnetic order is left out", "terminating_element": null, "segregated_element": null, "method": "Periodic cells of alternating semiconductor and contact, each with two interfaces and its own orientation of the contact, which takes the strain. The learned potential PET-MAD chose each cell's endings and arrangement. The DFT code then relaxed all but the semiconductor's middle in r²SCAN (PAW, 480 eV). A barrier joins r²SCAN's Fermi level to the bulk's HSE06 band edges through the electrostatic potential in that middle. It and the interface energy are means of the cell's two interfaces. The interface energy is against the bulk semiconductor and the strained contact, whose strain energy is the learned potential's, at the chemical potentials given, which are in the middle of any range that is left free, and against the pure element for any added atoms. That with no reservoir has each cell at the potentials that favour it least, of those that the two crystals allow. A relaxation has settled once its forces are under 0.12 eV/Å and the next step promises under 0.03 eV, or once they are under 0.35 eV/Å and two steps have gained under 0.03 eV.", "check_against_measurements": {"summary": "This method failed its comparison with measurements on such contacts. Against published electron barriers of 28 contacts on ZnO and β-Ga₂O₃, it was 0.57 eV off (root mean square), and 0.28 eV too low on average. The difference between two contacts was 0.75 eV off, which is worse than the 0.25 eV of predicting none, as it makes barriers vary with the metal far more than measured ones do. Compounds and interface energies are unchecked. That comparison came before the search was made to favour stoichiometric faces, and a rerun of most of its cases was still worse than predicting none. The calculated gaps of ZnO and β-Ga₂O₃ are only 2.50 and 4.19 eV, against a measured 3.35 (as quoted in Allen's thesis, University of Canterbury, 2008) and 4.88 (as quoted by Mock et al., Physical Review B 96, 245205, 2017), so hole barriers are probably too low. So these values are this method's, and aren't known to be a real contact's.", "properties": {}}, "notes": ["every interface is clean and at 0 K; the search lets the outer 3 to 4 Å of each crystal mix, which for a reactive metal can take up most or all of the contact, as that may be only 11 Å thick", "the search is short and can miss the lowest arrangement, and the barriers have no image lowering or band bending", "the k-mesh is shifted to leave out the zone's centre, so states at a band's very edge aren't sampled; a negative barrier means that the Fermi level lies in the band, and its size is rough", "in choosing the cells, any more or less O than a stoichiometric face has was priced at whichever end of the semiconductor's range of chemical potentials favours it least"], "caution": "Some of these results are doubtful; see the notes after them.", "electron_barrier_eV": 0.41, "hole_barrier_eV": 3.78, "hse06_band_gap_eV": 4.19, "interface_energy_J_per_m2": 0.96, "interface_energy_with_no_reservoir_J_per_m2": 0.97, "values_are": "means over the cells", "cells_without_a_result": 0, "barrier_standard_error_eV": 0.14, "barrier_standard_error_is": "from the 0.27 eV by which such a contact's cells usually scatter", "chemical_potentials_against_the_elements_eV": {"Ga": -2.61, "O": -1.74, "Pd": -0.3, "Bi": -0.15}, "cells": [{"contact_face": "(100)", "contact_strains_percent": [1.6, -5.9], "area_angstrom2": 70.6, "formula": "Bi36Ga64O96Pd18", "electron_barrier_eV": 0.39, "hole_barrier_eV": 3.8, "interface_energy_J_per_m2": 0.94, "k_mesh": [6, 2, 1], "largest_force_eV_per_angstrom": 0.072, "relaxation_settled": true, "thickest_mixed_layer_angstrom": 0.0, "contact_atoms": 54, "contact_atoms_over_3.6_angstrom_from_the_semiconductors": 49, "structure_from_the_learned_potential": {"lattice_angstrom": [[0.0, 5.808, 0.0], [-12.153, 0.0, 0.0], [-4.171, -0.24, 44.752]], "species": ["Pd", "Pd", "Pd", "Pd", "Pd", "Pd", "Bi", "Bi", "Bi", "Bi", "Bi", "Bi", "O", "O", "O", "O", "O", "O", "O", "O", "Ga", "Ga", "Ga", "Ga", "Ga", "Ga", "Ga", "Ga", "O", "O", "O", "O", "O", "O", "O", "O", "Ga", "Ga", "Ga", "Ga", "Ga", "Ga", "Ga", "Ga", "O", "O", "O", "O", "O", "O", "O", "O", "O", "O", "O", "O", "O", "O", "O", "O", "Ga", "Ga", "Ga", "Ga", "Ga", "Ga", "Ga", "Ga", "O", "O", "O", "O", "O", "O", "O", "O", "Ga", "Ga", "Ga", "Ga", "Ga", "Ga", "Ga", "Ga", "O", "O", "O", "O", "O", "O", "O", "O", "O", "O", "O", "O", "O", "O", "O", "O", "Ga", "Ga", "Ga", "Ga", "Ga", "Ga", "Ga", "Ga", "O", "O", "O", "O", "O", "O", "O", "O", "Ga", "Ga", "Ga", "Ga", "Ga", "Ga", "Ga", "Ga", "O", "O", "O", "O", "O", "O", "O", "O", "O", "O", "O", "O", "O", "O", "O", "O", "Ga", "Ga", "Ga", "Ga", "Ga", "Ga", "Ga", "Ga", "O", "O", "O", "O", "O", "O", "O", "O", "Ga", "Ga", "Ga", "Ga", "Ga", "Ga", "Ga", "Ga", "O", "O", "O", "O", "O", "O", "O", "O", "Bi", "Bi", "Bi", "Bi", "Bi", "Bi", "Pd", "Pd", "Pd", "Pd", "Pd", "Pd", "Bi", "Bi", "Bi", "Bi", "Bi", "Bi", "Bi", "Bi", "Bi", "Bi", "Bi", "Bi", "Pd", "Pd", "Pd", "Pd", "Pd", "Pd", "Bi", "Bi", "Bi", "Bi", "Bi", "Bi", "Bi", "Bi", "Bi", "Bi", "Bi", "Bi"], "cartesian_positions_angstrom": [[-1.013, 1.915, -16.125], [-5.072, 1.915, -16.124], [-9.118, 1.929, -16.116], [-7.119, 5.705, -15.733], [-11.116, 5.705, -15.731], [-3.043, 5.711, -15.665], [-11.15, 3.052, -14.512], [-7.091, 3.055, -14.511], [-3.044, 3.022, -14.511], [-0.975, 0.28, -13.819], [-5.111, 0.282, -13.819], [-9.118, 0.3, -13.812], [-7.594, 1.679, -11.029], [-10.633, 1.679, -11.029], [-4.556, 1.681, -11.018], [-1.519, 1.681, -11.018], [-7.598, 4.208, -11.005], [-10.632, 4.209, -11.005], [-4.56, 4.211, -11.001], [-1.518, 4.211, -11.001], [-3.039, 2.947, -10.724], [-6.081, 2.946, -10.721], [-9.116, 2.944, -10.72], [-12.15, 2.946, -10.721], [-7.595, 0.045, -10.089], [-10.632, 0.045, -10.088], [-4.556, 0.045, -10.076], [-1.517, 0.045, -10.076], [-9.113, 0.061, -9.047], [-6.078, 0.061, -9.044], [-12.149, 0.06, -9.043], [-3.037, 0.061, -9.04], [-6.076, 2.913, -8.841], [-3.038, 2.914, -8.842], [-9.114, 2.912, -8.841], [-12.152, 2.913, -8.842], [-4.557, 2.947, -7.8], [-1.519, 2.947, -7.801], [-7.596, 2.947, -7.8], [-10.633, 2.947, -7.8], [-9.115, 5.768, -7.06], [-6.077, 5.768, -7.058], [0.002, 5.768, -7.058], [-3.038, 5.767, -7.056], [-4.557, 4.57, -6.985], [-7.596, 4.57, -6.984], [-1.518, 4.57, -6.986], [-10.633, 4.569, -6.984], [-1.519, 1.344, -6.887], [-10.633, 1.345, -6.886], [-7.595, 1.344, -6.886], [-4.557, 1.344, -6.886], [-3.038, 0.156, -5.062], [0.0, 0.156, -5.062], [-9.114, 0.156, -5.062], [-6.076, 0.156, -5.062], [-3.038, 2.77, -4.931], [0.0, 2.77, -4.931], [-9.115, 2.77, -4.931], [-6.076, 2.77, -4.931], [-1.519, 1.561, -4.864], [-10.634, 1.561, -4.864], [-7.596, 1.561, -4.864], [-4.557, 1.561, -4.864], [-3.038, 4.38, -4.054], [0.0, 4.38, -4.054], [-9.115, 4.38, -4.054], [-6.076, 4.38, -4.054], [-1.519, 4.423, -3.02], [-10.634, 4.423, -3.02], [-7.596, 4.423, -3.02], [-4.557, 4.423, -3.02], [-1.519, 1.426, -2.931], [-10.634, 1.426, -2.931], [-7.596, 1.426, -2.931], [-4.557, 1.426, -2.931], [0.0, 1.469, -1.897], [-9.115, 1.469, -1.897], [-6.076, 1.469, -1.897], [-3.038, 1.469, -1.897], [-1.519, 4.288, -1.087], [-10.634, 4.288, -1.087], [-7.596, 4.288, -1.087], [-4.557, 4.288, -1.087], [0.0, 3.079, -1.02], [-9.115, 3.079, -1.02], [-6.076, 3.079, -1.02], [-3.038, 3.079, -1.02], [0.0, 5.69, -0.913], [-9.115, 5.69, -0.913], [-6.076, 5.69, -0.913], [-3.038, 5.69, -0.913], [-1.519, 4.504, 0.913], [-10.634, 4.504, 0.913], [-7.596, 4.504, 0.913], [-4.557, 4.504, 0.913], [-1.519, 1.308, 1.02], [-10.634, 1.308, 1.02], [-7.596, 1.308, 1.02], [-4.557, 1.308, 1.02], [0.0, 0.099, 1.087], [-9.115, 0.099, 1.087], [-6.076, 0.099, 1.087], [-3.038, 0.099, 1.087], [-1.519, 2.918, 1.897], [-10.634, 2.918, 1.897], [-7.596, 2.918, 1.897], [-4.557, 2.918, 1.897], [0.0, 2.961, 2.931], [-9.115, 2.961, 2.931], [-6.076, 2.961, 2.931], [-3.038, 2.961, 2.931], [0.0, 5.772, 3.02], [-9.115, 5.772, 3.02], [-6.076, 5.772, 3.02], [-3.038, 5.772, 3.02], [-10.634, 0.006, 4.054], [-7.596, 0.006, 4.054], [-4.557, 0.006, 4.054], [-1.519, 0.006, 4.054], [0.0, 2.826, 4.864], [-9.115, 2.826, 4.864], [-6.076, 2.826, 4.864], [-3.038, 2.826, 4.864], [-10.634, 1.616, 4.931], [-7.596, 1.616, 4.931], [-4.557, 1.616, 4.931], [-1.519, 1.616, 4.931], [-10.634, 4.23, 5.063], [-7.595, 4.23, 5.063], [-4.557, 4.23, 5.063], [-1.519, 4.23, 5.063], [-9.115, 3.042, 6.886], [-6.076, 3.042, 6.887], [-3.038, 3.042, 6.887], [0.0, 3.042, 6.887], [-0.0, 5.626, 6.987], [-6.078, 5.625, 6.987], [-9.116, 5.626, 6.985], [-3.039, 5.625, 6.988], [-1.52, 4.428, 7.055], [-4.56, 4.428, 7.056], [-10.634, 4.427, 7.058], [-7.598, 4.427, 7.059], [-9.113, 1.441, 7.8], [-6.075, 1.441, 7.801], [-12.152, 1.441, 7.802], [-3.036, 1.441, 7.802], [-4.556, 1.47, 8.842], [-1.518, 1.469, 8.843], [-7.595, 1.472, 8.841], [-10.632, 1.471, 8.841], [-1.519, 4.324, 9.04], [-4.561, 4.324, 9.042], [-7.598, 4.323, 9.045], [-10.632, 4.324, 9.044], [-3.039, 4.342, 10.074], [0.0, 4.342, 10.079], [-6.078, 4.344, 10.083], [-9.115, 4.344, 10.089], [-7.598, 1.445, 10.72], [-4.561, 1.441, 10.723], [-10.631, 1.444, 10.72], [-1.516, 1.439, 10.726], [-6.078, 0.178, 11.003], [-12.148, 0.176, 11.002], [-3.038, 0.174, 11.002], [-9.113, 0.179, 11.006], [-3.039, 2.705, 11.016], [-0.001, 2.706, 11.019], [-6.078, 2.708, 11.022], [-9.116, 2.708, 11.028], [-7.256, 4.126, 13.8], [-11.246, 4.133, 13.801], [-3.193, 4.152, 13.814], [-9.262, 1.361, 14.483], [-1.165, 1.391, 14.497], [-5.2, 1.381, 14.498], [-1.14, 4.519, 15.67], [-5.234, 4.52, 15.691], [-9.252, 4.527, 15.726], [-7.239, 2.494, 16.094], [-11.282, 2.499, 16.097], [-3.184, 2.51, 16.112], [-7.234, 5.72, 17.193], [-11.29, 5.711, 17.17], [-3.183, 5.69, 17.129], [-9.264, 2.862, 18.072], [-1.157, 2.878, 18.074], [-5.217, 2.872, 18.074], [-9.249, 5.623, 20.173], [-1.148, 5.628, 20.168], [-5.198, 5.625, 20.17], [-11.272, 2.816, 21.088], [-3.171, 2.815, 21.088], [-7.222, 2.812, 21.087], [-11.277, 0.16, 22.126], [-3.173, 0.159, 22.128], [-7.223, 0.157, 22.129], [-9.247, 4.007, 22.61], [-1.148, 4.01, 22.61], [-5.201, 4.007, 22.608], [-9.251, 1.352, 23.649], [-1.15, 1.355, 23.65], [-5.201, 1.354, 23.65], [-11.277, 4.349, 24.568], [-3.177, 4.348, 24.568], [-7.226, 4.342, 24.574], [-11.264, 1.312, 26.659], [-3.16, 1.31, 26.66], [-7.213, 1.295, 26.666], [-1.133, 4.26, 27.522], [-5.19, 4.291, 27.595], [-9.229, 4.29, 27.593]]}, "structure_relaxed_in_r2scan": {"lattice_angstrom": [[0.0, 5.808, 0.0], [-12.153, 0.0, 0.0], [-4.179, -0.229, 44.787]], "species": ["Pd", "Pd", "Pd", "Pd", "Pd", "Pd", "Bi", "Bi", "Bi", "Bi", "Bi", "Bi", "O", "O", "O", "O", "O", "O", "O", "O", "Ga", "Ga", "Ga", "Ga", "Ga", "Ga", "Ga", "Ga", "O", "O", "O", "O", "O", "O", "O", "O", "Ga", "Ga", "Ga", "Ga", "Ga", "Ga", "Ga", "Ga", "O", "O", "O", "O", "O", "O", "O", "O", "O", "O", "O", "O", "O", "O", "O", "O", "Ga", "Ga", "Ga", "Ga", "Ga", "Ga", "Ga", "Ga", "O", "O", "O", "O", "O", "O", "O", "O", "Ga", "Ga", "Ga", "Ga", "Ga", "Ga", "Ga", "Ga", "O", "O", "O", "O", "O", "O", "O", "O", "O", "O", "O", "O", "O", "O", "O", "O", "Ga", "Ga", "Ga", "Ga", "Ga", "Ga", "Ga", "Ga", "O", "O", "O", "O", "O", "O", "O", "O", "Ga", "Ga", "Ga", "Ga", "Ga", "Ga", "Ga", "Ga", "O", "O", "O", "O", "O", "O", "O", "O", "O", "O", "O", "O", "O", "O", "O", "O", "Ga", "Ga", "Ga", "Ga", "Ga", "Ga", "Ga", "Ga", "O", "O", "O", "O", "O", "O", "O", "O", "Ga", "Ga", "Ga", "Ga", "Ga", "Ga", "Ga", "Ga", "O", "O", "O", "O", "O", "O", "O", "O", "Bi", "Bi", "Bi", "Bi", "Bi", "Bi", "Pd", "Pd", "Pd", "Pd", "Pd", "Pd", "Bi", "Bi", "Bi", "Bi", "Bi", "Bi", "Bi", "Bi", "Bi", "Bi", "Bi", "Bi", "Pd", "Pd", "Pd", "Pd", "Pd", "Pd", "Bi", "Bi", "Bi", "Bi", "Bi", "Bi", "Bi", "Bi", "Bi", "Bi", "Bi", "Bi"], "cartesian_positions_angstrom": [[-1.082, 1.826, -16.401], [-5.011, 1.819, -16.396], [-9.115, 1.887, -16.448], [-7.127, 5.761, -15.841], [-11.116, 5.771, -15.87], [-3.042, 5.64, -15.523], [-11.157, 2.991, -14.777], [-7.092, 2.994, -14.767], [-3.037, 2.886, -14.615], [-0.859, 0.402, -13.908], [-5.21, 0.435, -13.899], [-9.137, 0.396, -13.973], [-7.595, 1.683, -10.962], [-10.636, 1.683, -10.961], [-4.556, 1.683, -10.948], [-1.52, 1.683, -10.95], [-7.598, 4.201, -10.954], [-10.632, 4.201, -10.954], [-4.561, 4.204, -10.952], [-1.516, 4.204, -10.95], [-3.038, 2.943, -10.721], [-6.08, 2.94, -10.715], [-9.115, 2.938, -10.715], [-12.15, 2.94, -10.714], [-7.597, 0.041, -10.074], [-10.633, 0.04, -10.073], [-4.558, 0.039, -10.06], [-1.518, 0.039, -10.06], [-9.115, 0.053, -9.012], [-6.08, 0.053, -9.009], [-12.15, 0.053, -9.009], [-3.038, 0.052, -9.005], [-6.077, 2.918, -8.817], [-3.038, 2.919, -8.819], [-9.115, 2.918, -8.816], [-12.153, 2.918, -8.816], [-4.557, 2.948, -7.798], [-1.52, 2.948, -7.797], [-7.596, 2.949, -7.796], [-10.634, 2.949, -7.795], [-9.115, 5.763, -7.057], [-6.078, 5.762, -7.055], [0.001, 5.762, -7.055], [-3.038, 5.761, -7.052], [-4.558, 4.563, -6.947], [-7.597, 4.563, -6.946], [-1.519, 4.563, -6.946], [-10.633, 4.563, -6.946], [-1.519, 1.343, -6.865], [-10.634, 1.343, -6.864], [-7.596, 1.343, -6.864], [-4.558, 1.343, -6.865], [-3.038, 0.164, -5.035], [-0.0, 0.164, -5.036], [-9.115, 0.164, -5.036], [-6.076, 0.164, -5.036], [-3.038, 2.77, -4.931], [0.0, 2.77, -4.931], [-9.115, 2.77, -4.931], [-6.076, 2.77, -4.931], [-1.519, 1.561, -4.864], [-10.634, 1.561, -4.864], [-7.596, 1.561, -4.864], [-4.557, 1.561, -4.864], [-3.038, 4.38, -4.054], [0.0, 4.38, -4.054], [-9.115, 4.38, -4.054], [-6.076, 4.38, -4.054], [-1.519, 4.423, -3.02], [-10.634, 4.423, -3.02], [-7.596, 4.423, -3.02], [-4.557, 4.423, -3.02], [-1.519, 1.426, -2.931], [-10.634, 1.426, -2.931], [-7.596, 1.426, -2.931], [-4.557, 1.426, -2.931], [0.0, 1.469, -1.897], [-9.115, 1.469, -1.897], [-6.076, 1.469, -1.897], [-3.038, 1.469, -1.897], [-1.519, 4.288, -1.087], [-10.634, 4.288, -1.087], [-7.596, 4.288, -1.087], [-4.557, 4.288, -1.087], [0.0, 3.079, -1.02], [-9.115, 3.079, -1.02], [-6.076, 3.079, -1.02], [-3.038, 3.079, -1.02], [0.0, 5.69, -0.913], [-9.115, 5.69, -0.913], [-6.076, 5.69, -0.913], [-3.038, 5.69, -0.913], [-1.519, 4.504, 0.913], [-10.634, 4.504, 0.913], [-7.596, 4.504, 0.913], [-4.557, 4.504, 0.913], [-1.519, 1.308, 1.02], [-10.634, 1.308, 1.02], [-7.596, 1.308, 1.02], [-4.557, 1.308, 1.02], [0.0, 0.099, 1.087], [-9.115, 0.099, 1.087], [-6.076, 0.099, 1.087], [-3.038, 0.099, 1.087], [-1.519, 2.918, 1.897], [-10.634, 2.918, 1.897], [-7.596, 2.918, 1.897], [-4.557, 2.918, 1.897], [0.0, 2.961, 2.931], [-9.115, 2.961, 2.931], [-6.076, 2.961, 2.931], [-3.038, 2.961, 2.931], [0.0, 5.772, 3.02], [-9.115, 5.772, 3.02], [-6.076, 5.772, 3.02], [-3.038, 5.772, 3.02], [-10.634, 0.006, 4.054], [-7.596, 0.006, 4.054], [-4.557, 0.006, 4.054], [-1.519, 0.006, 4.054], [0.0, 2.826, 4.864], [-9.115, 2.826, 4.864], [-6.076, 2.826, 4.864], [-3.038, 2.826, 4.864], [-10.634, 1.616, 4.931], [-7.596, 1.616, 4.931], [-4.557, 1.616, 4.931], [-1.519, 1.616, 4.931], [-10.634, 4.222, 5.035], [-7.596, 4.222, 5.035], [-4.557, 4.222, 5.035], [-1.519, 4.222, 5.035], [-9.114, 3.043, 6.864], [-6.077, 3.043, 6.864], [-3.038, 3.043, 6.864], [-0.0, 3.043, 6.864], [0.001, 5.631, 6.945], [-6.078, 5.631, 6.943], [-9.114, 5.631, 6.945], [-3.038, 5.631, 6.946], [-1.518, 4.432, 7.051], [-4.559, 4.432, 7.052], [-10.633, 4.431, 7.054], [-7.596, 4.431, 7.055], [-9.114, 1.437, 7.795], [-6.076, 1.437, 7.793], [-12.153, 1.437, 7.795], [-3.038, 1.438, 7.796], [-4.558, 1.467, 8.814], [-1.519, 1.466, 8.816], [-7.595, 1.468, 8.814], [-10.634, 1.468, 8.815], [-1.516, 4.333, 9.004], [-4.561, 4.333, 9.005], [-7.596, 4.332, 9.01], [-10.631, 4.332, 9.008], [-3.038, 4.347, 10.054], [0.002, 4.346, 10.064], [-6.077, 4.344, 10.069], [-9.114, 4.345, 10.071], [-7.596, 1.447, 10.712], [-4.56, 1.444, 10.713], [-10.632, 1.446, 10.712], [-1.516, 1.444, 10.717], [-6.078, 0.184, 10.95], [-12.15, 0.182, 10.951], [-3.039, 0.181, 10.948], [-9.114, 0.184, 10.952], [-3.038, 2.702, 10.942], [-0.001, 2.703, 10.953], [-6.073, 2.702, 10.958], [-9.114, 2.701, 10.956], [-7.329, 4.047, 13.939], [-11.115, 3.99, 13.899], [-3.249, 3.99, 13.882], [-9.246, 1.403, 14.763], [-1.154, 1.495, 14.624], [-5.207, 1.445, 14.713], [-1.124, 4.554, 15.557], [-5.244, 4.477, 15.73], [-9.247, 4.437, 15.89], [-7.21, 2.532, 16.414], [-11.337, 2.568, 16.387], [-3.142, 2.589, 16.369], [-7.204, 5.696, 17.235], [-11.343, 5.692, 17.162], [-3.144, 5.676, 17.082], [-9.292, 2.843, 18.338], [-1.175, 2.82, 18.376], [-5.144, 2.853, 18.338], [-9.289, 5.667, 20.047], [-1.164, 5.716, 20.055], [-5.146, 5.698, 20.048], [-11.304, 2.888, 21.208], [-3.16, 2.885, 21.228], [-7.211, 2.894, 21.158], [-11.298, 0.131, 21.996], [-3.159, 0.124, 22.021], [-7.219, 0.144, 21.931], [-9.234, 4.041, 22.734], [-1.144, 4.021, 22.82], [-5.22, 4.042, 22.762], [-9.23, 1.28, 23.527], [-1.143, 1.272, 23.599], [-5.226, 1.283, 23.546], [-11.221, 4.29, 24.706], [-3.213, 4.299, 24.711], [-7.239, 4.26, 24.702], [-11.209, 1.322, 26.425], [-3.227, 1.321, 26.427], [-7.232, 1.362, 26.37], [-1.14, 4.287, 27.502], [-5.265, 4.304, 27.646], [-9.185, 4.303, 27.657]]}}, {"contact_face": "(100)", "contact_strains_percent": [5.9, 1.6], "area_angstrom2": 52.9, "formula": "Bi24Ga48O72Pd12", "electron_barrier_eV": 0.38, "hole_barrier_eV": 3.8, "interface_energy_J_per_m2": 0.91, "k_mesh": [6, 4, 1], "largest_force_eV_per_angstrom": 0.109, "relaxation_settled": true, "thickest_mixed_layer_angstrom": 0.0, "contact_atoms": 36, "contact_atoms_over_3.6_angstrom_from_the_semiconductors": 32, "structure_from_the_learned_potential": {"lattice_angstrom": [[0.0, 5.808, 0.0], [-9.115, 0.0, 0.0], [-2.341, -2.322, 43.326]], "species": ["Bi", "Bi", "Pd", "Pd", "Pd", "Pd", "Bi", "Bi", "Bi", "Bi", "O", "O", "O", "O", "O", "O", "Ga", "Ga", "Ga", "Ga", "Ga", "Ga", "O", "O", "O", "O", "O", "O", "Ga", "Ga", "Ga", "Ga", "Ga", "Ga", "O", "O", "O", "O", "O", "O", "O", "O", "O", "O", "O", "O", "Ga", "Ga", "Ga", "Ga", "Ga", "Ga", "O", "O", "O", "O", "O", "O", "Ga", "Ga", "Ga", "Ga", "Ga", "Ga", "O", "O", "O", "O", "O", "O", "O", "O", "O", "O", "O", "O", "Ga", "Ga", "Ga", "Ga", "Ga", "Ga", "O", "O", "O", "O", "O", "O", "Ga", "Ga", "Ga", "Ga", "Ga", "Ga", "O", "O", "O", "O", "O", "O", "O", "O", "O", "O", "O", "O", "Ga", "Ga", "Ga", "Ga", "Ga", "Ga", "O", "O", "O", "O", "O", "O", "Ga", "Ga", "Ga", "Ga", "Ga", "Ga", "O", "O", "O", "O", "O", "O", "Bi", "Bi", "Bi", "Bi", "Pd", "Pd", "Pd", "Pd", "Bi", "Bi", "Bi", "Bi", "Bi", "Bi", "Bi", "Bi", "Pd", "Pd", "Pd", "Pd", "Bi", "Bi", "Bi", "Bi", "Bi", "Bi"], "cartesian_positions_angstrom": [[-8.322, 1.081, -16.719], [-3.808, 1.081, -16.718], [-8.34, 3.824, -15.967], [-3.796, 3.823, -15.965], [-1.507, 5.819, -15.454], [-6.063, 5.819, -15.361], [-1.511, 2.871, -14.505], [-6.07, 2.887, -14.485], [-8.37, 5.562, -13.753], [-3.755, 5.56, -13.751], [-7.598, 1.678, -11.024], [-4.552, 1.679, -11.023], [-1.517, 1.678, -11.029], [-7.597, 4.21, -11.002], [-1.518, 4.207, -11.01], [-4.555, 4.209, -11.003], [-6.077, 2.936, -10.728], [-0.004, 2.936, -10.718], [-3.033, 2.937, -10.719], [-1.517, 0.044, -10.093], [-4.556, 0.047, -10.076], [-7.594, 0.047, -10.076], [-6.074, 0.061, -9.04], [-0.002, 0.058, -9.044], [-3.033, 0.058, -9.045], [-6.075, 2.911, -8.845], [-9.115, 2.91, -8.841], [-3.037, 2.911, -8.841], [-4.557, 2.946, -7.802], [-7.594, 2.946, -7.802], [-1.518, 2.945, -7.799], [-6.076, 5.767, -7.055], [-3.037, 5.767, -7.059], [-0.0, 5.767, -7.058], [-7.594, 4.568, -6.988], [-4.556, 4.569, -6.987], [-1.518, 4.568, -6.984], [-7.594, 1.344, -6.888], [-4.557, 1.344, -6.888], [-1.518, 1.343, -6.886], [-3.038, 0.156, -5.062], [0.001, 0.156, -5.062], [-6.076, 0.157, -5.061], [-3.038, 2.77, -4.931], [0.0, 2.77, -4.931], [-6.076, 2.77, -4.931], [-1.519, 1.561, -4.864], [-7.596, 1.561, -4.864], [-4.557, 1.561, -4.864], [-3.038, 4.38, -4.054], [0.0, 4.38, -4.054], [-6.076, 4.38, -4.054], [-1.519, 4.423, -3.02], [-7.596, 4.423, -3.02], [-4.557, 4.423, -3.02], [-1.519, 1.426, -2.931], [-7.596, 1.426, -2.931], [-4.557, 1.426, -2.931], [0.0, 1.469, -1.897], [-6.076, 1.469, -1.897], [-3.038, 1.469, -1.897], [-1.519, 4.288, -1.087], [-7.596, 4.288, -1.087], [-4.557, 4.288, -1.087], [0.0, 3.079, -1.02], [-6.076, 3.079, -1.02], [-3.038, 3.079, -1.02], [0.0, 5.69, -0.913], [-6.076, 5.69, -0.913], [-3.038, 5.69, -0.913], [-1.519, 4.504, 0.913], [-7.596, 4.504, 0.913], [-4.557, 4.504, 0.913], [-1.519, 1.308, 1.02], [-7.596, 1.308, 1.02], [-4.557, 1.308, 1.02], [0.0, 0.099, 1.087], [-6.076, 0.099, 1.087], [-3.038, 0.099, 1.087], [-1.519, 2.918, 1.897], [-7.596, 2.918, 1.897], [-4.557, 2.918, 1.897], [0.0, 2.961, 2.931], [-6.076, 2.961, 2.931], [-3.038, 2.961, 2.931], [0.0, 5.772, 3.02], [-6.076, 5.772, 3.02], [-3.038, 5.772, 3.02], [-7.596, 0.006, 4.054], [-4.557, 0.006, 4.054], [-1.519, 0.006, 4.054], [0.0, 2.826, 4.864], [-6.076, 2.826, 4.864], [-3.038, 2.826, 4.864], [-7.596, 1.616, 4.931], [-4.557, 1.616, 4.931], [-1.519, 1.616, 4.931], [-7.597, 4.23, 5.063], [-4.557, 4.23, 5.063], [-1.519, 4.23, 5.062], [-6.077, 3.043, 6.888], [-0.001, 3.043, 6.89], [-3.038, 3.042, 6.889], [-6.078, 5.626, 6.988], [-0.002, 5.625, 6.991], [-3.04, 5.625, 6.991], [-4.56, 4.428, 7.057], [-7.597, 4.428, 7.057], [-1.521, 4.428, 7.054], [-6.076, 1.442, 7.801], [-3.036, 1.442, 7.804], [-0.001, 1.442, 7.804], [-4.557, 1.474, 8.842], [-7.595, 1.473, 8.843], [-1.519, 1.473, 8.848], [-4.563, 4.326, 9.044], [-7.595, 4.326, 9.044], [-1.522, 4.324, 9.04], [-0.002, 4.341, 10.074], [-3.041, 4.341, 10.077], [-6.079, 4.346, 10.092], [-4.564, 1.453, 10.72], [-7.592, 1.454, 10.721], [-1.522, 1.452, 10.731], [-3.041, 0.177, 11.004], [-6.076, 0.181, 11.011], [-9.114, 0.178, 11.004], [-6.079, 2.711, 11.029], [-3.046, 2.71, 11.026], [-0.001, 2.71, 11.023], [-3.891, 4.652, 13.728], [-8.392, 4.651, 13.731], [-1.59, 1.511, 14.472], [-6.152, 1.534, 14.493], [-1.586, 4.379, 15.338], [-6.143, 4.38, 15.434], [-3.864, 0.565, 15.946], [-8.434, 0.562, 15.954], [-3.843, 3.316, 16.692], [-8.445, 3.314, 16.696], [-1.596, 0.276, 17.721], [-6.149, 0.311, 17.725], [-1.584, 3.28, 19.574], [-6.141, 3.301, 19.572], [-8.42, 0.173, 20.599], [-3.86, 0.169, 20.605], [-8.42, 2.987, 21.304], [-3.863, 2.982, 21.303], [-1.584, 4.889, 22.003], [-6.141, 4.894, 22.004], [-1.583, 1.902, 22.708], [-6.144, 1.906, 22.703], [-8.422, 4.599, 23.736], [-3.864, 4.577, 23.739], [-8.406, 1.79, 25.591], [-3.85, 1.754, 25.587]]}, "structure_relaxed_in_r2scan": {"lattice_angstrom": [[0.0, 5.808, 0.0], [-9.115, 0.0, 0.0], [-2.345, -2.339, 43.346]], "species": ["Bi", "Bi", "Pd", "Pd", "Pd", "Pd", "Bi", "Bi", "Bi", "Bi", "O", "O", "O", "O", "O", "O", "Ga", "Ga", "Ga", "Ga", "Ga", "Ga", "O", "O", "O", "O", "O", "O", "Ga", "Ga", "Ga", "Ga", "Ga", "Ga", "O", "O", "O", "O", "O", "O", "O", "O", "O", "O", "O", "O", "Ga", "Ga", "Ga", "Ga", "Ga", "Ga", "O", "O", "O", "O", "O", "O", "Ga", "Ga", "Ga", "Ga", "Ga", "Ga", "O", "O", "O", "O", "O", "O", "O", "O", "O", "O", "O", "O", "Ga", "Ga", "Ga", "Ga", "Ga", "Ga", "O", "O", "O", "O", "O", "O", "Ga", "Ga", "Ga", "Ga", "Ga", "Ga", "O", "O", "O", "O", "O", "O", "O", "O", "O", "O", "O", "O", "Ga", "Ga", "Ga", "Ga", "Ga", "Ga", "O", "O", "O", "O", "O", "O", "Ga", "Ga", "Ga", "Ga", "Ga", "Ga", "O", "O", "O", "O", "O", "O", "Bi", "Bi", "Bi", "Bi", "Pd", "Pd", "Pd", "Pd", "Bi", "Bi", "Bi", "Bi", "Bi", "Bi", "Bi", "Bi", "Pd", "Pd", "Pd", "Pd", "Bi", "Bi", "Bi", "Bi", "Bi", "Bi"], "cartesian_positions_angstrom": [[-8.28, 1.096, -16.782], [-3.848, 1.092, -16.792], [-8.335, 3.856, -16.099], [-3.803, 3.86, -16.115], [-1.506, 5.831, -15.537], [-6.066, 5.801, -15.34], [-1.518, 2.872, -14.567], [-6.066, 2.889, -14.522], [-8.416, 5.491, -13.81], [-3.715, 5.49, -13.816], [-7.599, 1.68, -10.977], [-4.553, 1.68, -10.978], [-1.519, 1.68, -10.976], [-7.597, 4.208, -10.949], [-1.519, 4.204, -10.95], [-4.555, 4.209, -10.95], [-6.076, 2.937, -10.733], [-0.003, 2.937, -10.716], [-3.035, 2.937, -10.716], [-1.519, 0.045, -10.07], [-4.556, 0.048, -10.06], [-7.596, 0.048, -10.06], [-6.076, 0.064, -9.009], [-0.002, 0.06, -9.01], [-3.036, 0.06, -9.01], [-6.076, 2.916, -8.831], [-9.115, 2.916, -8.821], [-3.037, 2.916, -8.821], [-4.56, 2.949, -7.803], [-7.593, 2.949, -7.803], [-1.519, 2.949, -7.796], [-6.076, 5.765, -7.053], [-3.037, 5.764, -7.054], [-0.0, 5.764, -7.054], [-7.595, 4.566, -6.956], [-4.558, 4.566, -6.956], [-1.519, 4.565, -6.951], [-7.595, 1.345, -6.868], [-4.558, 1.345, -6.868], [-1.519, 1.344, -6.866], [-3.039, 0.163, -5.039], [0.001, 0.163, -5.039], [-6.076, 0.163, -5.038], [-3.038, 2.77, -4.931], [0.0, 2.77, -4.931], [-6.076, 2.77, -4.931], [-1.519, 1.561, -4.864], [-7.596, 1.561, -4.864], [-4.557, 1.561, -4.864], [-3.038, 4.38, -4.054], [0.0, 4.38, -4.054], [-6.076, 4.38, -4.054], [-1.519, 4.423, -3.02], [-7.596, 4.423, -3.02], [-4.557, 4.423, -3.02], [-1.519, 1.426, -2.931], [-7.596, 1.426, -2.931], [-4.557, 1.426, -2.931], [0.0, 1.469, -1.897], [-6.076, 1.469, -1.897], [-3.038, 1.469, -1.897], [-1.519, 4.288, -1.087], [-7.596, 4.288, -1.087], [-4.557, 4.288, -1.087], [0.0, 3.079, -1.02], [-6.076, 3.079, -1.02], [-3.038, 3.079, -1.02], [0.0, 5.69, -0.913], [-6.076, 5.69, -0.913], [-3.038, 5.69, -0.913], [-1.519, 4.504, 0.913], [-7.596, 4.504, 0.913], [-4.557, 4.504, 0.913], [-1.519, 1.308, 1.02], [-7.596, 1.308, 1.02], [-4.557, 1.308, 1.02], [0.0, 0.099, 1.087], [-6.076, 0.099, 1.087], [-3.038, 0.099, 1.087], [-1.519, 2.918, 1.897], [-7.596, 2.918, 1.897], [-4.557, 2.918, 1.897], [0.0, 2.961, 2.931], [-6.076, 2.961, 2.931], [-3.038, 2.961, 2.931], [0.0, 5.772, 3.02], [-6.076, 5.772, 3.02], [-3.038, 5.772, 3.02], [-7.596, 0.006, 4.054], [-4.557, 0.006, 4.054], [-1.519, 0.006, 4.054], [0.0, 2.826, 4.864], [-6.076, 2.826, 4.864], [-3.038, 2.826, 4.864], [-7.596, 1.616, 4.931], [-4.557, 1.616, 4.931], [-1.519, 1.616, 4.931], [-7.597, 4.223, 5.038], [-4.557, 4.223, 5.038], [-1.519, 4.223, 5.038], [-6.076, 3.043, 6.865], [-0.001, 3.042, 6.868], [-3.037, 3.042, 6.867], [-6.076, 5.63, 6.95], [-0.0, 5.63, 6.956], [-3.038, 5.63, 6.955], [-4.558, 4.431, 7.053], [-7.595, 4.431, 7.052], [-1.519, 4.43, 7.051], [-6.077, 1.438, 7.795], [-3.035, 1.438, 7.801], [-0.002, 1.438, 7.802], [-4.558, 1.471, 8.819], [-7.595, 1.471, 8.82], [-1.519, 1.471, 8.83], [-4.559, 4.327, 9.007], [-7.593, 4.327, 9.007], [-1.519, 4.324, 9.007], [0.001, 4.339, 10.056], [-3.039, 4.34, 10.058], [-6.076, 4.343, 10.068], [-4.561, 1.45, 10.714], [-7.592, 1.45, 10.716], [-1.52, 1.451, 10.732], [-3.041, 0.18, 10.946], [-6.076, 0.183, 10.948], [-9.113, 0.18, 10.945], [-6.076, 2.708, 10.975], [-3.044, 2.708, 10.975], [0.005, 2.708, 10.975], [-3.938, 4.707, 13.799], [-8.348, 4.707, 13.796], [-1.585, 1.497, 14.504], [-6.144, 1.513, 14.55], [-1.584, 4.398, 15.323], [-6.145, 4.366, 15.524], [-3.851, 0.526, 16.095], [-8.437, 0.528, 16.089], [-3.8, 3.295, 16.769], [-8.487, 3.29, 16.766], [-1.584, 0.361, 17.799], [-6.15, 0.417, 17.799], [-1.576, 3.27, 19.557], [-6.154, 3.348, 19.521], [-8.419, 0.227, 20.599], [-3.855, 0.218, 20.609], [-8.414, 3.003, 21.293], [-3.871, 3.006, 21.282], [-1.587, 4.891, 22.024], [-6.132, 4.886, 22.035], [-1.582, 1.857, 22.724], [-6.146, 1.865, 22.713], [-8.429, 4.613, 23.763], [-3.846, 4.537, 23.797], [-8.421, 1.702, 25.532], [-3.848, 1.648, 25.53]]}}, {"contact_face": "(100)", "contact_strains_percent": [5.9, 1.6], "area_angstrom2": 52.9, "formula": "Bi24Ga48O72Pd12", "electron_barrier_eV": 0.59, "hole_barrier_eV": 3.6, "interface_energy_J_per_m2": 0.92, "k_mesh": [6, 4, 1], "largest_force_eV_per_angstrom": 0.053, "relaxation_settled": true, "thickest_mixed_layer_angstrom": 0.0, "contact_atoms": 36, "contact_atoms_over_3.6_angstrom_from_the_semiconductors": 32, "structure_from_the_learned_potential": {"lattice_angstrom": [[0.0, 5.808, 0.0], [-9.115, 0.0, 0.0], [3.829, 1.879, 43.527]], "species": ["Bi", "Bi", "Pd", "Pd", "Pd", "Pd", "Bi", "Bi", "Bi", "Bi", "O", "O", "O", "O", "O", "O", "Ga", "Ga", "Ga", "Ga", "Ga", "Ga", "O", "O", "O", "O", "O", "O", "Ga", "Ga", "Ga", "Ga", "Ga", "Ga", "O", "O", "O", "O", "O", "O", "O", "O", "O", "O", "O", "O", "Ga", "Ga", "Ga", "Ga", "Ga", "Ga", "O", "O", "O", "O", "O", "O", "Ga", "Ga", "Ga", "Ga", "Ga", "Ga", "O", "O", "O", "O", "O", "O", "O", "O", "O", "O", "O", "O", "Ga", "Ga", "Ga", "Ga", "Ga", "Ga", "O", "O", "O", "O", "O", "O", "Ga", "Ga", "Ga", "Ga", "Ga", "Ga", "O", "O", "O", "O", "O", "O", "O", "O", "O", "O", "O", "O", "Ga", "Ga", "Ga", "Ga", "Ga", "Ga", "O", "O", "O", "O", "O", "O", "Ga", "Ga", "Ga", "Ga", "Ga", "Ga", "O", "O", "O", "O", "O", "O", "Bi", "Bi", "Bi", "Bi", "Pd", "Pd", "Pd", "Pd", "Bi", "Bi", "Bi", "Bi", "Bi", "Bi", "Bi", "Bi", "Pd", "Pd", "Pd", "Pd", "Bi", "Bi", "Bi", "Bi", "Bi", "Bi"], "cartesian_positions_angstrom": [[-3.807, 4.806, -16.716], [-8.319, 4.806, -16.715], [-3.794, 2.056, -15.97], [-8.34, 2.056, -15.97], [-1.508, 0.067, -15.455], [-6.065, 0.071, -15.359], [-1.513, 3.026, -14.509], [-6.071, 3.01, -14.491], [-3.758, 0.329, -13.749], [-8.376, 0.329, -13.75], [-1.518, 1.681, -11.034], [-4.554, 1.677, -11.028], [-7.597, 1.677, -11.028], [-1.519, 4.21, -11.007], [-4.555, 4.209, -11.0], [-7.599, 4.209, -11.0], [-6.077, 2.946, -10.729], [-3.034, 2.948, -10.719], [-0.005, 2.947, -10.718], [-1.518, 0.048, -10.093], [-4.556, 0.044, -10.076], [-7.594, 0.043, -10.076], [-3.033, 0.062, -9.045], [-0.002, 0.062, -9.045], [-6.075, 0.062, -9.042], [-6.076, 2.91, -8.847], [-3.037, 2.91, -8.842], [-0.0, 2.91, -8.841], [-4.558, 2.945, -7.803], [-1.519, 2.946, -7.799], [-7.594, 2.945, -7.803], [-3.037, 5.767, -7.059], [-0.001, 5.767, -7.059], [-6.076, 5.767, -7.056], [-4.556, 4.568, -6.989], [-7.595, 4.569, -6.99], [-1.518, 4.568, -6.984], [-4.557, 1.344, -6.888], [-1.519, 1.344, -6.886], [-7.594, 1.344, -6.888], [-3.038, 0.156, -5.063], [0.001, 0.156, -5.063], [-6.076, 0.156, -5.063], [-3.038, 2.77, -4.931], [0.0, 2.77, -4.931], [-6.076, 2.77, -4.931], [-1.519, 1.561, -4.864], [-7.596, 1.561, -4.864], [-4.557, 1.561, -4.864], [-3.038, 4.38, -4.054], [0.0, 4.38, -4.054], [-6.076, 4.38, -4.054], [-1.519, 4.423, -3.02], [-7.596, 4.423, -3.02], [-4.557, 4.423, -3.02], [-1.519, 1.426, -2.931], [-7.596, 1.426, -2.931], [-4.557, 1.426, -2.931], [0.0, 1.469, -1.897], [-6.076, 1.469, -1.897], [-3.038, 1.469, -1.897], [-1.519, 4.288, -1.087], [-7.596, 4.288, -1.087], [-4.557, 4.288, -1.087], [0.0, 3.079, -1.02], [-6.076, 3.079, -1.02], [-3.038, 3.079, -1.02], [0.0, 5.69, -0.913], [-6.076, 5.69, -0.913], [-3.038, 5.69, -0.913], [-1.519, 4.504, 0.913], [-7.596, 4.504, 0.913], [-4.557, 4.504, 0.913], [-1.519, 1.308, 1.02], [-7.596, 1.308, 1.02], [-4.557, 1.308, 1.02], [0.0, 0.099, 1.087], [-6.076, 0.099, 1.087], [-3.038, 0.099, 1.087], [-1.519, 2.918, 1.897], [-7.596, 2.918, 1.897], [-4.557, 2.918, 1.897], [0.0, 2.961, 2.931], [-6.076, 2.961, 2.931], [-3.038, 2.961, 2.931], [0.0, 5.772, 3.02], [-6.076, 5.772, 3.02], [-3.038, 5.772, 3.02], [-7.596, 0.006, 4.054], [-4.557, 0.006, 4.054], [-1.519, 0.006, 4.054], [0.0, 2.826, 4.864], [-6.076, 2.826, 4.864], [-3.038, 2.826, 4.864], [-7.596, 1.616, 4.931], [-4.557, 1.616, 4.931], [-1.519, 1.616, 4.931], [-7.596, 4.229, 5.06], [-4.557, 4.23, 5.061], [-1.519, 4.23, 5.061], [-6.077, 3.04, 6.884], [-3.038, 3.041, 6.884], [-0.001, 3.04, 6.885], [-6.08, 5.622, 6.983], [-3.039, 5.621, 6.983], [-0.001, 5.623, 6.984], [-4.56, 4.426, 7.059], [-7.599, 4.424, 7.061], [-1.52, 4.425, 7.062], [-6.077, 1.438, 7.796], [-3.036, 1.438, 7.795], [0.002, 1.439, 7.797], [-4.556, 1.469, 8.83], [-7.595, 1.472, 8.835], [-1.518, 1.472, 8.834], [-4.559, 4.318, 9.04], [-7.6, 4.324, 9.048], [-1.52, 4.323, 9.049], [-6.077, 4.335, 10.083], [-3.042, 4.335, 10.085], [-0.002, 4.346, 10.097], [-4.558, 1.448, 10.706], [-7.603, 1.456, 10.714], [-1.516, 1.454, 10.713], [-6.071, 0.176, 10.991], [-3.045, 0.174, 10.992], [-9.115, 0.183, 11.004], [-6.075, 2.7, 11.017], [-3.045, 2.701, 11.02], [-9.118, 2.711, 11.023], [-2.226, 0.759, 13.956], [-6.871, 0.759, 13.954], [0.012, 3.919, 14.682], [-4.543, 3.918, 14.673], [-4.549, 1.047, 15.537], [-9.107, 1.062, 15.666], [-2.269, 4.858, 16.167], [-6.819, 4.858, 16.164], [-2.306, 2.122, 16.906], [-6.8, 2.122, 16.904], [0.01, 5.104, 17.931], [-4.549, 5.142, 17.92], [0.024, 2.127, 19.771], [-4.534, 2.152, 19.774], [-2.251, 5.266, 20.801], [-6.808, 5.27, 20.806], [-2.255, 2.447, 21.504], [-6.815, 2.452, 21.503], [0.027, 0.542, 22.206], [-4.531, 0.546, 22.202], [0.016, 3.535, 22.905], [-4.538, 3.54, 22.909], [-2.255, 0.84, 23.938], [-6.81, 0.86, 23.94], [-2.236, 3.652, 25.79], [-6.793, 3.685, 25.785]]}, "structure_relaxed_in_r2scan": {"lattice_angstrom": [[0.0, 5.808, 0.0], [-9.115, 0.0, 0.0], [3.829, 1.897, 43.595]], "species": ["Bi", "Bi", "Pd", "Pd", "Pd", "Pd", "Bi", "Bi", "Bi", "Bi", "O", "O", "O", "O", "O", "O", "Ga", "Ga", "Ga", "Ga", "Ga", "Ga", "O", "O", "O", "O", "O", "O", "Ga", "Ga", "Ga", "Ga", "Ga", "Ga", "O", "O", "O", "O", "O", "O", "O", "O", "O", "O", "O", "O", "Ga", "Ga", "Ga", "Ga", "Ga", "Ga", "O", "O", "O", "O", "O", "O", "Ga", "Ga", "Ga", "Ga", "Ga", "Ga", "O", "O", "O", "O", "O", "O", "O", "O", "O", "O", "O", "O", "Ga", "Ga", "Ga", "Ga", "Ga", "Ga", "O", "O", "O", "O", "O", "O", "Ga", "Ga", "Ga", "Ga", "Ga", "Ga", "O", "O", "O", "O", "O", "O", "O", "O", "O", "O", "O", "O", "Ga", "Ga", "Ga", "Ga", "Ga", "Ga", "O", "O", "O", "O", "O", "O", "Ga", "Ga", "Ga", "Ga", "Ga", "Ga", "O", "O", "O", "O", "O", "O", "Bi", "Bi", "Bi", "Bi", "Pd", "Pd", "Pd", "Pd", "Bi", "Bi", "Bi", "Bi", "Bi", "Bi", "Bi", "Bi", "Pd", "Pd", "Pd", "Pd", "Bi", "Bi", "Bi", "Bi", "Bi", "Bi"], "cartesian_positions_angstrom": [[-3.864, 4.789, -16.808], [-8.269, 4.783, -16.794], [-3.812, 2.021, -16.142], [-8.338, 2.026, -16.121], [-1.509, 0.055, -15.576], [-6.069, 0.091, -15.347], [-1.522, 3.017, -14.592], [-6.07, 2.992, -14.534], [-3.703, 0.404, -13.839], [-8.433, 0.404, -13.828], [-1.518, 1.681, -10.964], [-4.555, 1.678, -10.963], [-7.596, 1.678, -10.962], [-1.518, 4.204, -10.948], [-4.552, 4.204, -10.95], [-7.599, 4.204, -10.949], [-6.075, 2.943, -10.733], [-3.034, 2.941, -10.717], [-0.002, 2.942, -10.716], [-1.518, 0.042, -10.069], [-4.556, 0.039, -10.06], [-7.596, 0.039, -10.06], [-3.036, 0.053, -9.005], [-0.001, 0.053, -9.005], [-6.076, 0.052, -9.005], [-6.076, 2.917, -8.827], [-3.037, 2.917, -8.817], [-0.0, 2.917, -8.817], [-4.559, 2.947, -7.802], [-1.519, 2.948, -7.796], [-7.592, 2.947, -7.802], [-3.038, 5.761, -7.054], [0.0, 5.761, -7.054], [-6.076, 5.761, -7.053], [-4.557, 4.561, -6.947], [-7.595, 4.561, -6.947], [-1.519, 4.561, -6.942], [-4.558, 1.343, -6.864], [-1.519, 1.343, -6.861], [-7.594, 1.343, -6.864], [-3.039, 0.165, -5.035], [0.001, 0.165, -5.035], [-6.076, 0.165, -5.034], [-3.038, 2.77, -4.931], [0.0, 2.77, -4.931], [-6.076, 2.77, -4.931], [-1.519, 1.561, -4.864], [-7.596, 1.561, -4.864], [-4.557, 1.561, -4.864], [-3.038, 4.38, -4.054], [0.0, 4.38, -4.054], [-6.076, 4.38, -4.054], [-1.519, 4.423, -3.02], [-7.596, 4.423, -3.02], [-4.557, 4.423, -3.02], [-1.519, 1.426, -2.931], [-7.596, 1.426, -2.931], [-4.557, 1.426, -2.931], [0.0, 1.469, -1.897], [-6.076, 1.469, -1.897], [-3.038, 1.469, -1.897], [-1.519, 4.288, -1.087], [-7.596, 4.288, -1.087], [-4.557, 4.288, -1.087], [0.0, 3.079, -1.02], [-6.076, 3.079, -1.02], [-3.038, 3.079, -1.02], [0.0, 5.69, -0.913], [-6.076, 5.69, -0.913], [-3.038, 5.69, -0.913], [-1.519, 4.504, 0.913], [-7.596, 4.504, 0.913], [-4.557, 4.504, 0.913], [-1.519, 1.308, 1.02], [-7.596, 1.308, 1.02], [-4.557, 1.308, 1.02], [0.0, 0.099, 1.087], [-6.076, 0.099, 1.087], [-3.038, 0.099, 1.087], [-1.519, 2.918, 1.897], [-7.596, 2.918, 1.897], [-4.557, 2.918, 1.897], [0.0, 2.961, 2.931], [-6.076, 2.961, 2.931], [-3.038, 2.961, 2.931], [0.0, 5.772, 3.02], [-6.076, 5.772, 3.02], [-3.038, 5.772, 3.02], [-7.596, 0.006, 4.054], [-4.557, 0.006, 4.054], [-1.519, 0.006, 4.054], [0.0, 2.826, 4.864], [-6.076, 2.826, 4.864], [-3.038, 2.826, 4.864], [-7.596, 1.616, 4.931], [-4.557, 1.616, 4.931], [-1.519, 1.616, 4.931], [-7.597, 4.221, 5.034], [-4.557, 4.221, 5.034], [-1.518, 4.221, 5.034], [-6.078, 3.04, 6.859], [-3.036, 3.039, 6.86], [-0.0, 3.039, 6.863], [-6.078, 5.624, 6.94], [-3.037, 5.624, 6.941], [-0.0, 5.626, 6.946], [-4.558, 4.427, 7.055], [-7.597, 4.426, 7.059], [-1.518, 4.426, 7.059], [-6.08, 1.432, 7.786], [-3.034, 1.432, 7.787], [-0.001, 1.433, 7.796], [-4.558, 1.466, 8.796], [-7.595, 1.468, 8.811], [-1.52, 1.468, 8.813], [-4.558, 4.316, 9.003], [-7.598, 4.32, 9.012], [-1.518, 4.32, 9.012], [-6.075, 4.33, 10.068], [-3.041, 4.33, 10.067], [-0.0, 4.336, 10.08], [-4.558, 1.443, 10.688], [-7.598, 1.444, 10.71], [-1.518, 1.444, 10.713], [-6.067, 0.178, 10.924], [-3.05, 0.177, 10.924], [-9.114, 0.182, 10.937], [-6.072, 2.693, 10.963], [-3.044, 2.693, 10.963], [-9.115, 2.697, 10.969], [-2.162, 0.687, 14.038], [-6.932, 0.678, 14.048], [0.021, 3.94, 14.766], [-4.548, 3.938, 14.739], [-4.547, 1.033, 15.537], [-9.107, 1.097, 15.806], [-2.278, 4.9, 16.327], [-6.805, 4.902, 16.35], [-2.362, 2.156, 16.996], [-6.736, 2.149, 17.009], [0.004, 5.001, 18.045], [-4.533, 5.078, 18.041], [0.001, 2.079, 19.748], [-4.522, 2.196, 19.786], [-2.243, 5.221, 20.828], [-6.811, 5.232, 20.838], [-2.248, 2.449, 21.527], [-6.828, 2.444, 21.513], [0.038, 0.572, 22.286], [-4.537, 0.557, 22.252], [0.014, 3.59, 22.948], [-4.536, 3.594, 22.95], [-2.274, 0.831, 23.996], [-6.78, 0.923, 24.038], [-2.256, 3.74, 25.748], [-6.79, 3.801, 25.745]]}}, {"contact_face": "(001)", "contact_strains_percent": [0.0, -4.4], "area_angstrom2": 52.9, "formula": "Bi26Ga48O72Pd12", "electron_barrier_eV": 0.28, "hole_barrier_eV": 3.9, "interface_energy_J_per_m2": 1.06, "k_mesh": [4, 4, 1], "largest_force_eV_per_angstrom": 0.088, "relaxation_settled": true, "thickest_mixed_layer_angstrom": 0.0, "contact_atoms": 38, "contact_atoms_over_3.6_angstrom_from_the_semiconductors": 36, "structure_from_the_learned_potential": {"lattice_angstrom": [[3.038, 5.808, 0.0], [-6.077, 5.808, 0.0], [-0.775, -2.251, 45.721]], "species": ["Bi", "Bi", "Pd", "Pd", "Pd", "Pd", "Bi", "Bi", "Bi", "Bi", "Bi", "O", "O", "O", "O", "O", "O", "Ga", "Ga", "Ga", "Ga", "Ga", "Ga", "O", "O", "O", "O", "O", "O", "Ga", "Ga", "Ga", "Ga", "Ga", "Ga", "O", "O", "O", "O", "O", "O", "O", "O", "O", "O", "O", "O", "Ga", "Ga", "Ga", "Ga", "Ga", "Ga", "O", "O", "O", "O", "O", "O", "Ga", "Ga", "Ga", "Ga", "Ga", "Ga", "O", "O", "O", "O", "O", "O", "O", "O", "O", "O", "O", "O", "Ga", "Ga", "Ga", "Ga", "Ga", "Ga", "O", "O", "O", "O", "O", "O", "Ga", "Ga", "Ga", "Ga", "Ga", "Ga", "O", "O", "O", "O", "O", "O", "O", "O", "O", "O", "O", "O", "Ga", "Ga", "Ga", "Ga", "Ga", "Ga", "O", "O", "O", "O", "O", "O", "Ga", "Ga", "Ga", "Ga", "Ga", "Ga", "O", "O", "O", "O", "O", "O", "Bi", "Bi", "Bi", "Bi", "Bi", "Pd", "Pd", "Pd", "Pd", "Bi", "Bi", "Bi", "Bi", "Bi", "Bi", "Bi", "Bi", "Pd", "Pd", "Pd", "Pd", "Bi", "Bi", "Bi", "Bi", "Bi", "Bi"], "cartesian_positions_angstrom": [[-3.486, 4.965, -18.13], [-0.517, 2.082, -18.082], [2.8, 5.094, -18.113], [-0.315, 7.956, -18.077], [0.994, 6.215, -16.35], [-2.031, 9.24, -16.239], [-1.708, 6.538, -15.708], [1.347, 3.456, -15.706], [-5.582, 5.9, -15.096], [0.565, 8.855, -15.388], [0.843, 5.656, -13.601], [-1.524, 1.671, -11.019], [-1.512, 7.49, -11.023], [-4.558, 7.503, -11.013], [1.515, 4.225, -11.008], [-1.513, 4.199, -11.002], [-1.522, 10.014, -10.995], [-0.003, 2.935, -10.709], [-3.045, 2.948, -10.714], [-3.032, 8.746, -10.716], [-1.518, 5.853, -10.098], [-4.553, 5.856, -10.099], [1.523, 5.856, -10.055], [-3.035, 5.868, -9.051], [-0.007, 5.864, -9.036], [0.012, 0.062, -9.038], [-0.0, 2.912, -8.831], [-3.036, 2.911, -8.833], [-3.038, 8.724, -8.834], [-1.52, 2.949, -7.792], [-1.518, 8.756, -7.798], [1.52, 2.945, -7.795], [-3.037, 5.769, -7.065], [-0.002, 5.767, -7.058], [-3.035, 11.574, -7.058], [-4.554, 4.569, -6.975], [-1.52, 4.569, -6.973], [1.52, 4.569, -6.981], [-1.519, 7.153, -6.883], [1.52, 7.151, -6.882], [-4.555, 7.151, -6.881], [-3.038, 5.966, -5.058], [0.0, 0.157, -5.058], [0.001, 5.966, -5.058], [-3.038, 8.578, -4.931], [0.0, 2.77, -4.931], [0.0, 8.578, -4.931], [-1.519, 7.369, -4.864], [-4.557, 7.369, -4.864], [-1.519, 1.561, -4.864], [-3.038, 4.38, -4.054], [-3.038, 10.188, -4.054], [0.0, 4.38, -4.054], [-1.519, 4.423, -3.02], [-4.557, 4.423, -3.02], [1.519, 4.423, -3.02], [-1.519, 7.234, -2.931], [-4.557, 7.234, -2.931], [1.519, 7.234, -2.931], [0.0, 7.276, -1.897], [-3.038, 7.276, -1.897], [0.0, 1.469, -1.897], [-1.519, 4.288, -1.087], [-1.519, 10.096, -1.087], [1.519, 4.288, -1.087], [0.0, 3.079, -1.02], [-3.038, 3.079, -1.02], [-3.038, 8.886, -1.02], [0.0, 5.69, -0.913], [-3.038, 5.69, -0.913], [-3.038, 11.498, -0.913], [-1.519, 4.504, 0.913], [-4.557, 4.504, 0.913], [1.519, 4.504, 0.913], [-1.519, 7.116, 1.02], [-4.557, 7.116, 1.02], [1.519, 7.116, 1.02], [0.0, 5.907, 1.087], [-3.038, 5.907, 1.087], [0.0, 0.099, 1.087], [-1.519, 2.918, 1.897], [-1.519, 8.726, 1.897], [1.519, 2.918, 1.897], [0.0, 2.961, 2.931], [-3.038, 2.961, 2.931], [-3.038, 8.769, 2.931], [0.0, 5.772, 3.02], [-3.038, 5.772, 3.02], [-3.038, 11.58, 3.02], [1.519, 5.814, 4.054], [-1.519, 5.814, 4.054], [-4.557, 5.814, 4.054], [0.0, 2.826, 4.864], [0.0, 8.634, 4.864], [-3.038, 8.634, 4.864], [-4.557, 7.424, 4.931], [-1.519, 1.616, 4.931], [-1.519, 7.424, 4.931], [1.52, 4.229, 5.058], [-1.519, 4.229, 5.058], [-1.519, 10.037, 5.058], [-3.039, 8.852, 6.883], [0.001, 3.04, 6.884], [-3.038, 3.042, 6.884], [0.0, 5.624, 6.976], [-3.039, 5.625, 6.982], [-3.041, 11.432, 6.979], [-4.56, 4.429, 7.058], [-1.519, 4.427, 7.057], [1.517, 4.426, 7.064], [-3.037, 7.25, 7.795], [0.004, 7.246, 7.793], [0.002, 1.438, 7.8], [-4.554, 7.274, 8.835], [1.519, 7.28, 8.833], [-1.516, 7.279, 8.83], [-1.529, 10.132, 9.04], [-1.514, 4.33, 9.036], [1.518, 4.325, 9.05], [-3.041, 4.335, 10.061], [-0.001, 4.345, 10.095], [-3.042, 10.15, 10.1], [-4.567, 7.262, 10.717], [1.523, 7.253, 10.716], [-1.513, 7.267, 10.707], [0.003, 0.184, 10.996], [-0.004, 5.995, 11.0], [-3.039, 8.5, 11.008], [-0.008, 2.708, 11.017], [-3.032, 5.969, 11.015], [0.004, 8.523, 11.018], [-2.32, 4.864, 13.622], [-2.03, 1.718, 15.434], [-4.997, 4.644, 15.166], [-2.817, 7.083, 15.707], [0.248, 4.022, 15.737], [-5.506, 7.13, 16.277], [-2.443, 4.356, 16.398], [-1.147, 2.6, 18.122], [-4.258, 5.469, 18.154], [-1.549, 5.244, 19.048], [-4.59, 8.107, 19.043], [-0.95, 8.477, 18.11], [2.024, 5.591, 18.159], [-4.5, 5.191, 20.972], [-1.462, 2.3, 20.944], [-2.038, 7.731, 21.767], [1.001, 4.831, 21.754], [-1.849, 4.91, 21.896], [-4.888, 7.817, 21.884], [-3.427, 6.296, 23.872], [-0.392, 3.395, 23.86], [-3.243, 3.471, 24.0], [-6.279, 6.38, 23.984], [-0.784, 5.999, 24.827], [-3.821, 8.916, 24.792], [-3.725, 6.007, 26.721], [-0.688, 3.062, 26.72]]}, "structure_relaxed_in_r2scan": {"lattice_angstrom": [[3.038, 5.808, 0.0], [-6.077, 5.808, 0.0], [-0.572, -1.856, 46.053]], "species": ["Bi", "Bi", "Pd", "Pd", "Pd", "Pd", "Bi", "Bi", "Bi", "Bi", "Bi", "O", "O", "O", "O", "O", "O", "Ga", "Ga", "Ga", "Ga", "Ga", "Ga", "O", "O", "O", "O", "O", "O", "Ga", "Ga", "Ga", "Ga", "Ga", "Ga", "O", "O", "O", "O", "O", "O", "O", "O", "O", "O", "O", "O", "Ga", "Ga", "Ga", "Ga", "Ga", "Ga", "O", "O", "O", "O", "O", "O", "Ga", "Ga", "Ga", "Ga", "Ga", "Ga", "O", "O", "O", "O", "O", "O", "O", "O", "O", "O", "O", "O", "Ga", "Ga", "Ga", "Ga", "Ga", "Ga", "O", "O", "O", "O", "O", "O", "Ga", "Ga", "Ga", "Ga", "Ga", "Ga", "O", "O", "O", "O", "O", "O", "O", "O", "O", "O", "O", "O", "Ga", "Ga", "Ga", "Ga", "Ga", "Ga", "O", "O", "O", "O", "O", "O", "Ga", "Ga", "Ga", "Ga", "Ga", "Ga", "O", "O", "O", "O", "O", "O", "Bi", "Bi", "Bi", "Bi", "Bi", "Pd", "Pd", "Pd", "Pd", "Bi", "Bi", "Bi", "Bi", "Bi", "Bi", "Bi", "Bi", "Pd", "Pd", "Pd", "Pd", "Bi", "Bi", "Bi", "Bi", "Bi", "Bi"], "cartesian_positions_angstrom": [[-3.739, 4.786, -18.574], [-0.669, 1.919, -18.181], [2.61, 4.924, -18.254], [-0.468, 7.784, -18.286], [0.748, 5.997, -16.552], [-2.145, 9.072, -16.439], [-1.903, 6.364, -15.775], [1.262, 3.374, -15.648], [-5.751, 5.835, -15.521], [0.473, 8.726, -15.635], [0.556, 5.963, -13.793], [-1.512, 1.688, -10.955], [-1.512, 7.496, -10.973], [-4.553, 7.5, -10.974], [1.526, 4.209, -10.943], [-1.514, 4.201, -10.954], [-1.516, 10.011, -10.954], [0.006, 2.942, -10.707], [-3.035, 2.947, -10.71], [-3.031, 8.749, -10.709], [-1.516, 5.855, -10.084], [-4.552, 5.857, -10.088], [1.527, 5.856, -10.061], [-3.036, 5.865, -9.022], [-0.001, 5.867, -9.016], [0.013, 0.059, -9.014], [0.004, 2.919, -8.812], [-3.036, 2.919, -8.814], [-3.036, 8.726, -8.813], [-1.516, 2.949, -7.795], [-1.516, 8.757, -7.794], [1.522, 2.949, -7.793], [-3.037, 5.763, -7.062], [0.001, 5.762, -7.059], [-3.035, 11.572, -7.058], [-4.555, 4.563, -6.946], [-1.519, 4.563, -6.948], [1.522, 4.564, -6.948], [-1.519, 7.152, -6.861], [1.519, 7.152, -6.861], [-4.556, 7.153, -6.861], [-3.036, 5.972, -5.038], [0.002, 0.164, -5.039], [0.002, 5.972, -5.04], [-3.038, 8.578, -4.931], [0.0, 2.77, -4.931], [0.0, 8.578, -4.931], [-1.519, 7.369, -4.864], [-4.557, 7.369, -4.864], [-1.519, 1.561, -4.864], [-3.038, 4.38, -4.054], [-3.038, 10.188, -4.054], [0.0, 4.38, -4.054], [-1.519, 4.423, -3.02], [-4.557, 4.423, -3.02], [1.519, 4.423, -3.02], [-1.519, 7.234, -2.931], [-4.557, 7.234, -2.931], [1.519, 7.234, -2.931], [0.0, 7.276, -1.897], [-3.038, 7.276, -1.897], [0.0, 1.469, -1.897], [-1.519, 4.288, -1.087], [-1.519, 10.096, -1.087], [1.519, 4.288, -1.087], [0.0, 3.079, -1.02], [-3.038, 3.079, -1.02], [-3.038, 8.886, -1.02], [0.0, 5.69, -0.913], [-3.038, 5.69, -0.913], [-3.038, 11.498, -0.913], [-1.519, 4.504, 0.913], [-4.557, 4.504, 0.913], [1.519, 4.504, 0.913], [-1.519, 7.116, 1.02], [-4.557, 7.116, 1.02], [1.519, 7.116, 1.02], [0.0, 5.907, 1.087], [-3.038, 5.907, 1.087], [0.0, 0.099, 1.087], [-1.519, 2.918, 1.897], [-1.519, 8.726, 1.897], [1.519, 2.918, 1.897], [0.0, 2.961, 2.931], [-3.038, 2.961, 2.931], [-3.038, 8.769, 2.931], [0.0, 5.772, 3.02], [-3.038, 5.772, 3.02], [-3.038, 11.58, 3.02], [1.519, 5.814, 4.054], [-1.519, 5.814, 4.054], [-4.557, 5.814, 4.054], [0.0, 2.826, 4.864], [0.0, 8.634, 4.864], [-3.038, 8.634, 4.864], [-4.557, 7.424, 4.931], [-1.519, 1.616, 4.931], [-1.519, 7.424, 4.931], [1.516, 4.224, 5.041], [-1.522, 4.223, 5.041], [-1.52, 10.03, 5.037], [-3.042, 8.849, 6.861], [-0.001, 3.041, 6.861], [-3.042, 3.041, 6.861], [-0.003, 5.63, 6.947], [-3.043, 5.628, 6.949], [-3.044, 11.438, 6.946], [-4.564, 4.43, 7.056], [-1.521, 4.429, 7.058], [1.516, 4.43, 7.064], [-3.044, 7.244, 7.793], [-0.006, 7.244, 7.796], [-0.004, 1.436, 7.794], [-4.561, 7.274, 8.816], [1.515, 7.274, 8.814], [-1.526, 7.274, 8.814], [-1.534, 10.134, 9.01], [-1.519, 4.325, 9.014], [1.516, 4.328, 9.022], [-3.048, 4.335, 10.055], [-0.004, 4.338, 10.083], [-3.044, 10.146, 10.086], [-4.565, 7.251, 10.712], [1.515, 7.244, 10.709], [-1.526, 7.249, 10.71], [-0.004, 0.182, 10.953], [-0.006, 5.99, 10.954], [-3.043, 8.502, 10.965], [-0.008, 2.693, 10.966], [-3.046, 5.98, 10.94], [-0.007, 8.501, 10.944], [-2.092, 4.365, 13.734], [-2.009, 1.579, 15.575], [-4.897, 4.471, 15.446], [-2.794, 6.938, 15.574], [0.366, 3.942, 15.712], [-5.462, 7.045, 16.37], [-2.287, 4.314, 16.485], [-1.063, 2.534, 18.214], [-4.146, 5.39, 18.188], [-1.508, 5.153, 19.164], [-4.536, 8.039, 19.105], [-0.864, 8.394, 18.12], [2.206, 5.529, 18.503], [-4.37, 5.247, 21.078], [-1.363, 2.394, 21.136], [-1.951, 7.846, 21.87], [1.122, 4.897, 21.855], [-1.728, 5.025, 22.028], [-4.804, 7.883, 21.983], [-3.391, 6.393, 23.999], [-0.39, 3.442, 23.956], [-3.241, 3.57, 24.128], [-6.244, 6.43, 24.113], [-0.754, 6.075, 24.848], [-3.824, 9.028, 24.91], [-3.648, 6.231, 26.874], [-0.604, 3.309, 26.818]]}}], "notes_on_the_results": {"notes": ["at electron barriers under 0.31 eV the Fermi level is inside r²SCAN's own conduction band, whose electrons may hold the barrier up", "the valence edge is the highest level on the k-mesh, without spin–orbit coupling, so the gap and the hole barrier may be a little over this method's converged values"]}, "run_times": ["structure search with the learned potential PET-MAD, 5 runs (156 to 214 atoms): 526 to 847 s each on 16 vCPUs (AMD EPYC).", "r²SCAN relaxation, 4 runs (156 to 214 atoms): 510 to 979 s each on 16 vCPUs (Intel Xeon).", "r²SCAN single point (214 atoms): 731 s on 60 vCPUs (Intel Xeon).", "r²SCAN single point, 3 runs (156 to 158 atoms): 281 to 524 s each on 16 vCPUs (Intel Xeon)."]}